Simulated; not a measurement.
{"formula": "K6OCl4", "space_group": "R-3c", "property": "band gap", "method": {"name": "HSE06, without phonons or spin–orbit coupling, but for the values that name the coupling", "program": "dft", "known_error": "In our tests on 150 semiconductors to which it gave 1 to 4 eV, HSE06 missed the measured gap by 0.3 eV on average, and was up to about 1 eV too narrow in ionic ones."}, "values": {"band_gap_eV": 3.23, "gap_type": "direct", "valence_top_at": "Γ", "conduction_bottom_at": "Γ", "least_direct_gap_eV": 3.23, "band_gap_with_spin_orbit_eV": 3.23}, "structure": {"cell": {"a": 11.897, "c": 15.037}, "sites": [["K", "36f", 0.0262, 0.1843, 0.4011], ["O", "6b", 0, 0, 0], ["Cl", "6a", 0, 0, 0.25], ["Cl", "18e", 0.3705, 0, 0.25]], "relaxed_in": "r²SCAN+rVV10", "starting_structure": "a calculated one from the Alexandria database"}, "ground_state": {"method": "r²SCAN+rVV10", "program": "dft", "energy_above_hull_meV_per_atom": 5, "band_gap_eV": 2.29, "magnetic_order": "none"}, "notes_on_the_results": {"notes": ["Spin–orbit coupling doesn't change the gap in r²SCAN on this structure, and so is taken not to change HSE06's."]}, "run_times": {"this_property": ["HSE06 single point with band energies (22 atoms, 3×3×3 k-mesh, bands at 3 k-points): 48 s on 16 vCPUs (Intel Xeon).", "r²SCAN single point, 2 runs (22 atoms): 16 s (3×3×3 k-mesh) and 27 s (80 k-points) on 4 vCPUs (Intel Xeon).", "r²SCAN single point with band energies (22 atoms, 3×3×3 k-mesh, bands at 27 k-points): 10 s on 16 vCPUs (Intel Xeon).", "r²SCAN single point with band energies (22 atoms, 3×3×3 k-mesh, bands at 3 k-points): 16 s on 4 vCPUs (Intel Xeon).", "r²SCAN+SOC single point with band energies (22 atoms, 3×3×3 k-mesh, with a search for the band edges over many further k-points): 23 s on 16 vCPUs (Intel Xeon).", "Together these used 26 vCPU-minutes.", "Of these, the runs added for a study of the band edges with spin–orbit coupling (methods run: r²SCAN, r²SCAN+SOC) used 13 vCPU-minutes.", "A calculation may also rest on runs that weren't added for it."]}}